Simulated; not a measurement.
{"formula": "Pb2(CO3)Br2", "space_group": "P4/mbm", "property": "spin–orbit splittings at the band edges", "method": {"name": "r²SCAN with spin–orbit coupling", "program": "dft", "known_error": "In our tests on 11 semiconductors with no atom heavier than tellurium, r²SCAN's split-off energies were typically 5% under the measured ones (in Carrier and Wei, arXiv:cond-mat/0403409), while its gaps are usually too narrow, and its spin splittings have had only one test against measurement (Sakano et al., arXiv:1205.3005)."}, "notes": ["The bands, and so the gap, were made self-consistent with spin–orbit coupling, with no atom moved.", "The crystal has an inversion, which with time reversal keeps every level twofold, so no band's spins are split.", "The remaining notes are on the crystal's structure and ground state.", "The gap in r²SCAN is typically 20 to 30% too narrow, by our tests.", "With spin–orbit coupling a gap in r²SCAN is usually too narrow, so it needn't be nearer the real one than the gap without."], "values": {"r²SCAN_gap_without_the_coupling_eV": 3.24, "r²SCAN_gap_with_the_coupling_eV": 2.7, "valence_top_at": "Γ", "conduction_bottom_at": "Γ", "valence_spin_splitting_meV": 0, "valence_spin_splitting_coefficient_α_eV_Å": 0, "conduction_spin_splitting_meV": 0, "conduction_spin_splitting_coefficient_α_eV_Å": 0}, "structure": {"cell": {"a": 8.369, "c": 9.151}, "sites": [["Pb", "8k", 0.162, 0.662, 0.2498], ["C", "4g", 0.3243, 0.8243, 0], ["O", "4g", 0.2139, 0.7139, 0], ["O", "8k", 0.3735, 0.8735, 0.1243], ["Br", "4e", 0, 0, 0.2314], ["Br", "4h", 0.3485, 0.8485, 0.5]], "relaxed_in": "r²SCAN", "starting_structure": "a measured one from the Crystallography Open Database"}, "ground_state": {"method": "r²SCAN", "program": "dft", "energy_above_hull_meV_per_atom": 0, "magnetic_order": "none"}, "notes_on_the_results": {"notes": ["Without the coupling, neither edge is a threefold level that lies clear of the other bands, so no split-off energy is given."]}, "run_times": {"this_property": ["r²SCAN+SOC single point with band energies (32 atoms, 3×3×3 k-mesh, with a search for the band edges over many further k-points): 34 s on 16 vCPUs (AMD EPYC)."]}}